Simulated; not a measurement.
{"reaction": "Co(MeCp)2 + NH3 → Co(MeCp)(NH2) + MeCpH", "what": "Exchange of MeCp in bis(methylcyclopentadienyl)cobalt with NH3, in the gas", "ligands": {"MeCp": "methylcyclopentadienyl", "NH2": "amido"}, "about": "Each species is calculated as one uncharged molecule in vacuum, in its lowest form found, whatever its form in a real solid, liquid or vapour. Molecules are chosen to fill series, and some have never been made.", "series": ["Exchange of X in CoX2 with NH3, in the gas", "Exchange of MeCp in Co(MeCp)2 with a co-reactant, in the gas"], "method": {"program": "The DFT code, in Gaussian basis sets, with all electrons and scalar relativity (X2C).", "structures": "Shapes, conformers and spins were searched with the learned potential OrbMol-v2. The lowest few of each spin were then relaxed in PBE0-D3(BJ), which also gave the harmonic vibrations. That used x2c-TZVPPall on C and H, and the energies' basis on other atoms.", "energies": "Single points on those structures, each with a search for lower electronic states, in x2c-TZVPPall (quadruple zeta from K on) with added diffuse functions, and with no counterpoise correction. Open shells are unrestricted, and so is a singlet where that lowers it. Each species has the spin that is lowest in ωB97M-V, which is the main method. ωB97M(2) is a double hybrid. Its second-order term can fail badly for a partly filled d shell, above all in the first row.", "CCSD(T)": "On restricted Hartree–Fock orbitals, in x2c-TZVPPall, plus MP2's change on going to x2c-QZVPPall with added diffuse functions. Hf to Hg instead have cc-pwCVTZ-PP and cc-pwCVQZ-PP, with core potentials. The valence is correlated, with any shells just under it, and the rest is frozen. It isn't extrapolated to a complete basis.", "thermal_terms": "An ideal gas at 1 bar, of rigid rotors with PBE0-D3(BJ)'s unscaled harmonic vibrations. The entropy of modes under about 100 cm⁻¹ is damped by Grimme's formula. Only one conformer counts, so entropies and free energies of floppy molecules are rough. All the methods share these terms, and the spin–orbit shift.", "charges_and_bond_orders": "Intrinsic charges and spin populations come from the DFT code's own form of intrinsic atomic orbitals, and bond orders are Wiberg–Mayer indices in similar orbitals.", "spin_orbit_coupling": "Only degenerate radicals' first-order lowering is counted, from their PBE0 orbitals, or for a free atom from the DFT code's built-in PBE atom."}, "check_against_measurements": "This reaction counts as unchecked, as the check had too few cases like it. On 30 measured exchange enthalpies (nearly all the mean, per ligand, of replacing all of a centre's halides, methyls or hydrides with HF or water), ωB97M-V is off by a mean of 5 kJ/mol (11%), and passes the marks that were set beforehand.", "check_of_the_search": "Of 139 random reactions that were searched again, with 2.5 times the effort and other random starts, 0 of 263 species and 2 of 32 saddles came out over 4 kJ/mol lower. The largest fall in a barrier was 41 kJ/mol (13%). The reaction enthalpies moved by a mean of 0.1 kJ/mol (0.04%). That leaves out 1 whose repeat hadn't ended.", "doubts": ["Some of these results are doubtful; see the notes after them."], "products_less_reactants": {"enthalpy_at_298_K_kJ_per_mol": {"ωB97M-V": 122.8, "PBE0-D3(BJ)": 119.9, "r²SCAN-D4": 162.2, "ωB97M(2)": 261.2, "CCSD(T)": 188.7}, "agreement": "The 5 values agree on its sign. They span 141 kJ/mol, or 115% of ωB97M-V's.", "its_parts_kJ_per_mol": {"ωB97M-V electronic energy": 126.3, "spin–orbit shift": 0.0, "PBE0-D3(BJ) zero-point energy": -1.9, "heating to 298 K": -1.6}, "PBE0-D3(BJ)_entropy_at_298_K_J_per_mol_K": 70, "ωB97M-V_Gibbs_energy_at_1_bar_kJ_per_mol": {"298 K": 102, "500 K": 88, "700 K": 74}, "D3(BJ)_dispersion's_part_of_PBE0's_value_kJ_per_mol": 14.8}, "barrier": {"path": "One step, in the reactant's spin, in which one molecule of the co-reactant binds to the centre, and passes a hydrogen to the leaving ligand's donor atom. No other mechanism was searched, and one may be faster. No saddle in the product's spin was searched, nor the crossing to it, so the real rate may be higher or lower by powers of ten. Any complex of the two reactants isn't calculated here. Where a Lewis acid meets a base such as NH3 or H2O, the barrier from their complex can be higher by 100 kJ/mol or more.", "search": "It's the lowest found in 24 tries with the learned potential OrbMol-v2, refined in PBE0-D3(BJ). Only the potential's own saddle, which lies close by, was followed downhill to both sides.", "check_against_measurements": "This kind of step is unchecked, as the check had no such case. A check on 9 measured activation energies (of β-hydride elimination from alkyls of B, Al and Ga, and of the decay of SiH4, Si2H6 and GeH4) missed its marks, as only 5 gave a saddle in PBE0. With ωB97M-V added for such saddles, 9 of the same cases give one, and ωB97M-V is off by a mean of 10 kJ/mol (6.3%), and most on Si2H6, whose saddle lies under its products. Its changes between like molecules are 83% off, and too few are clear for a verdict.", "notes": ["The saddle is a doublet, and leads to products of that spin or to their complex. Reaching the quartet product needs a change of spin, and a saddle in that spin may lie lower."], "from_the_separate_reactants_to_the_saddle_without_tunnelling": {"enthalpy_at_298_K_kJ_per_mol": {"ωB97M-V": 135.9, "PBE0-D3(BJ)": 120.3, "r²SCAN-D4": 111.3, "ωB97M(2)": 172.7}, "agreement": "The 4 values agree on its sign. They span 61 kJ/mol, or 45% of ωB97M-V's.", "no_value": {"CCSD(T)": "A run failed, or lacked memory."}, "its_parts_kJ_per_mol": {"ωB97M-V electronic energy": 142.1, "spin–orbit shift": 0.0, "PBE0-D3(BJ) zero-point energy": -1.0, "heating to 298 K": -5.2}, "PBE0-D3(BJ)_entropy_at_298_K_J_per_mol_K": -149, "ωB97M-V_Gibbs_energy_at_1_bar_kJ_per_mol": {"298 K": 180, "500 K": 212, "700 K": 244}, "D3(BJ)_dispersion's_part_of_PBE0's_value_kJ_per_mol": -10.2}, "saddle_in_PBE0-D3(BJ)": {"imaginary_wavenumber_cm⁻¹": 683, "breaking": [{"bond": "N–H", "length_Å": 1.544, "order": 0.27}, {"bond": "Co–C", "length_Å": 3.051, "order": 0.03}], "forming": [{"bond": "C–H", "length_Å": 1.223, "order": 0.58}, {"bond": "Co–N", "length_Å": 1.901, "order": 0.58}], "moving_hydrogen's_intrinsic_charge_e": 0.25, "centre's_intrinsic_charge_e": 0.95, "atoms_Å": "Co 0.000 0.000 0.000; C -1.927 -0.578 0.688; C -1.863 0.824 0.649; C -2.082 1.749 1.795; C -1.582 1.208 -0.702; C -1.481 0.048 -1.493; C -1.637 -1.061 -0.622; H -2.110 -1.180 1.565; H -3.089 2.174 1.761; H -1.380 2.585 1.785; H -1.971 1.229 2.747; H -1.469 2.224 -1.050; H -1.265 0.006 -2.549; H -1.576 -2.100 -0.909; C 2.801 0.239 1.184; C 3.287 0.919 -0.019; C 4.568 0.588 -0.693; C 2.302 1.733 -0.483; C 1.196 1.729 0.452; C 1.515 0.864 1.494; H 3.479 -0.051 1.982; H 4.592 -0.466 -0.987; H 4.715 1.192 -1.589; H 5.421 0.750 -0.027; H 2.326 2.289 -1.410; H 0.431 2.490 0.479; H 0.996 0.785 2.439; N 1.193 -1.479 -0.048; H 2.387 -0.765 0.621; H 0.973 -2.147 0.684; H 1.146 -2.006 -0.915"}}, "rates": {"method": "Transition-state theory for this one path, with no tunnelling or recrossing, for a free precursor molecule in 100 Pa of the co-reactant. It's capped where the step or its reverse would outrun the collisions of hard spheres 5 Å across. Where the two bind by over about 90 kJ/mol, most of the precursor can be held as their complex, and reacts more slowly than this. No saddle in the product's spin was searched, nor the crossing to it, so the real rate may be higher or lower by powers of ten. It's the forward rate alone, in the high-pressure limit, so a small molecule at a reactor's pressure can be far slower, and a surface far faster. The rates aren't checked against measurements, and an error of 10 kJ/mol changes one 8-fold at 300 °C. The methods share their entropies, whose error can be tenfold too, and isn't in the spread.", "200 °C": {"log10_of_the_rate_per_s": {"ωB97M-V": -13.0, "PBE0-D3(BJ)": -11.3, "r²SCAN-D4": -10.3, "ωB97M(2)": -18.5}, "spread_across_methods_in_powers_of_ten": 8.2, "in_ωB97M-V": {"set_by": "the saddle", "ΔH_kJ_per_mol": 136, "log10_of_the_prefactor_of_exp(−ΔH/RT)_per_s": 2.0}}, "300 °C": {"log10_of_the_rate_per_s": {"ωB97M-V": -10.4, "PBE0-D3(BJ)": -8.9, "r²SCAN-D4": -8.1, "ωB97M(2)": -13.7}, "spread_across_methods_in_powers_of_ten": 5.6, "in_ωB97M-V": {"set_by": "the saddle", "ΔH_kJ_per_mol": 136, "log10_of_the_prefactor_of_exp(−ΔH/RT)_per_s": 2.1}}, "400 °C": {"log10_of_the_rate_per_s": {"ωB97M-V": -8.5, "PBE0-D3(BJ)": -7.3, "r²SCAN-D4": -6.6, "ωB97M(2)": -11.3}, "spread_across_methods_in_powers_of_ten": 4.8, "in_ωB97M-V": {"set_by": "the saddle", "ΔH_kJ_per_mol": 137, "log10_of_the_prefactor_of_exp(−ΔH/RT)_per_s": 2.1}}}, "species": [{"species": "Co(MeCp)2", "name": "bis(methylcyclopentadienyl)cobalt", "formula": "C12H14Co", "spin": "doublet", "⟨S²⟩_in_ωB97M-V": 0.77, "spins_tried": ["doublet", "quartet"], "electronic_energies_of_other_low_spins_over_this_one_kJ_per_mol": {"quartet": {"ωB97M-V": 18.7, "PBE0-D3(BJ)": 22.0, "r²SCAN-D4": 64.1, "ωB97M(2)": 146.2}}, "starts_relaxed": {"by the learned potential": 66, "by DFT, until clearly higher": 6}, "in_PBE0-D3(BJ)": {"bonds_to_the_centre": [{"ligand": "MeCp", "count": 2, "binds": "by 5 of its 5 possible donor atoms", "distances_Å": {"Co–C": [2.079, 2.083, 2.091, 2.125, 2.129]}, "sum_of_those_bonds'_orders": 1.23, "ligand's_intrinsic_charge_e": -0.46}], "angles_degrees": {"MeCp–Co–MeCp": [179]}, "centre's_charge_e": {"intrinsic": 0.92, "Bader": 0.74}, "centre's_intrinsic_spin_population": 0.9, "dipole_moment_D": 0.55, "highest_filled_level_eV": -4.25, "orbital_gap_eV": 3.2, "zero_point_energy_kJ_per_mol": 585.0, "entropy_at_298_K_J_per_mol_K": 460, "strongest_harmonic_infrared_bands_[cm⁻¹,km/mol]": [[806, 123], [1058, 30], [1526, 31], [3047, 59], [3138, 26]], "atoms_Å": "Co 0.000 0.000 0.000; C -1.747 0.353 -1.165; C -1.015 -0.773 -1.642; C -0.494 -0.953 -3.026; C -1.014 -1.764 -0.613; C -1.625 -1.208 0.520; C -2.073 0.112 0.180; H -1.929 1.262 -1.717; H -1.259 -1.399 -3.667; H 0.375 -1.611 -3.043; H -0.206 0.001 -3.470; H -0.548 -2.735 -0.680; H -1.734 -1.679 1.485; H -2.578 0.794 0.847; C 1.995 -0.442 0.597; C 1.963 0.437 -0.526; C 2.625 0.199 -1.838; C 1.334 1.652 -0.115; C 0.872 1.472 1.198; C 1.278 0.169 1.639; H 2.415 -1.436 0.603; H 2.640 -0.863 -2.090; H 2.118 0.731 -2.644; H 3.661 0.546 -1.813; H 1.172 2.516 -0.740; H 0.304 2.183 1.779; H 1.068 -0.260 2.606"}}, {"species": "NH3", "name": "ammonia", "formula": "H3N", "smiles": "N", "spin": "singlet"}, {"species": "Co(MeCp)(NH2)", "name": "amido(methylcyclopentadienyl)cobalt", "formula": "C6H9CoN", "spin": "quartet", "⟨S²⟩_in_ωB97M-V": 3.765, "spins_tried": ["doublet", "quartet"], "electronic_energies_of_other_low_spins_over_this_one_kJ_per_mol": {"broken-symmetry doublet (a mixture of spins, with ⟨S²⟩ = 1.01 in ωB97M-V)": {"ωB97M-V": 50.7, "PBE0-D3(BJ)": 47.4, "r²SCAN-D4": 16.5, "ωB97M(2)": -18.8}}, "starts_relaxed": {"by the learned potential": 66, "by DFT, until clearly higher": 5}, "in_PBE0-D3(BJ)": {"bonds_to_the_centre": [{"ligand": "MeCp", "count": 1, "binds": "by 5 of its 5 possible donor atoms", "distances_Å": {"Co–C": [2.134, 2.188, 2.192, 2.274, 2.293]}, "sum_of_those_bonds'_orders": 0.81, "ligand's_intrinsic_charge_e": -0.65}, {"ligand": "NH2", "count": 1, "distances_Å": {"Co–N": 1.815}, "bond_order": 0.81, "relaxed_force_constant_N_per_m": 331, "ligand's_intrinsic_charge_e": -0.53}], "angles_degrees": {"MeCp–Co–N": [151]}, "centre's_charge_e": {"intrinsic": 1.18, "Bader": 1.02}, "centre's_intrinsic_spin_population": 2.58, "dipole_moment_D": 0.42, "highest_filled_level_eV": -5.66, "orbital_gap_eV": 4.15, "zero_point_energy_kJ_per_mol": 357.0, "entropy_at_298_K_J_per_mol_K": 409, "strongest_harmonic_infrared_bands_[cm⁻¹,km/mol]": [[327, 38], [335, 69], [683, 71], [815, 68], [3045, 32]], "atoms_Å": "Co 0.000 0.000 0.000; C -1.534 -0.622 -1.560; C -2.121 -0.823 -0.288; C -2.660 -2.107 0.244; C -2.117 0.426 0.379; C -1.537 1.399 -0.483; C -1.177 0.741 -1.688; H -1.363 -1.391 -2.298; H -3.717 -2.220 -0.010; H -2.576 -2.154 1.331; H -2.129 -2.964 -0.172; H -2.501 0.607 1.372; H -1.432 2.453 -0.275; H -0.714 1.197 -2.549; N 1.388 -1.066 0.483; H 1.446 -2.062 0.344; H 2.227 -0.749 0.942"}}, {"species": "MeCpH", "name": "1-methylcyclopentadiene", "formula": "C6H8", "smiles": "CC1=CC=CC1", "spin": "singlet"}], "notes_on_the_results": {"doubts": ["ωB97M-V's reaction energy is 66 kJ/mol below CCSD(T)'s 192 (both electronic), so the main value is unsure.", "The reaction energy by ωB97M(2) lies 99 kJ/mol outside the range of ωB97M-V, PBE0-D3(BJ) and r²SCAN-D4. Either side may be wrong, as where one determinant describes a species badly.", "The barrier by ωB97M(2) lies 37 kJ/mol outside the range of ωB97M-V, PBE0-D3(BJ) and r²SCAN-D4. Either side may be wrong, as where one determinant describes a species badly.", "In ωB97M-V the quartet of Co(MeCp)2 is only 19 kJ/mol higher, which is too little to be sure of its spin.", "The methods disagree on the spin of Co(MeCp)(NH2): the broken-symmetry doublet (a mixture of spins, with ⟨S²⟩ = 1.01 in ωB97M-V) is lower in ωB97M(2). Every value is for the quartet.", "CCSD(T) is unsure for Co(MeCp)2, whose T1 diagnostic is 0.041."]}, "run_times": ["search over shapes, conformers and spins, with the learned potential OrbMol-v2, 4 runs (4 to 27 atoms): 11 to 411 s each on 4 vCPUs (AMD EPYC).", "PBE0-D3(BJ) relaxations and vibrations, in the DFT code (27 atoms): 2,037 s on 16 vCPUs (AMD EPYC).", "single points in four functionals, with PBE0's charges and bond orders, in the DFT code, 3 runs (27 to 31 atoms): 445 to 556 s each on 16 vCPUs (AMD EPYC).", "PBE0-D3(BJ) relaxations and vibrations, in the DFT code, 2 runs (4 to 14 atoms): 7 to 38 s each on 4 vCPUs (AMD EPYC).", "single points in four functionals, with PBE0's charges and bond orders, in the DFT code, 2 runs (4 to 14 atoms): 15 to 54 s each on 4 vCPUs (AMD EPYC).", "PBE0-D3(BJ) relaxations and vibrations, in the DFT code (17 atoms): 2,045 s on 8 vCPUs (AMD EPYC).", "single points in four functionals, with PBE0's charges and bond orders, in the DFT code, 2 runs (17 atoms): 474 to 512 s each on 8 vCPUs (AMD EPYC).", "CCSD(T) in a triple-zeta basis, and MP2 in a quadruple-zeta one, in the DFT code (27 atoms): 264 s on one H200.", "CCSD(T) in a triple-zeta basis, and MP2 in a quadruple-zeta one, in the DFT code (4 atoms): 3 s on 4 vCPUs (AMD EPYC).", "CCSD(T) in a triple-zeta basis, and MP2 in a quadruple-zeta one, in the DFT code, in which at least one calculation stopped for want of memory (17 atoms): 419 s on 16 vCPUs (AMD EPYC).", "CCSD(T) in a triple-zeta basis, and MP2 in a quadruple-zeta one, in the DFT code (17 atoms): 2,241 s on 32 vCPUs (AMD EPYC).", "CCSD(T) in a triple-zeta basis, and MP2 in a quadruple-zeta one, in the DFT code (14 atoms): 27 s on 16 vCPUs (AMD EPYC).", "search for the saddle point, with the learned potential OrbMol-v2 (31 atoms): 836 s on 4 vCPUs (AMD EPYC).", "PBE0-D3(BJ) saddle search and vibrations, in the DFT code (31 atoms): 991 s on 16 vCPUs (AMD EPYC).", "CCSD(T), not tried on CPUs once it had given no value on a GPU: 2 s on 4 vCPUs (AMD EPYC)."]}